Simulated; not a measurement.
{"formula": "Ca2Au3Sb", "space_group": "Fmmm", "property": "optical response and colour of a metal", "method": {"name": "r²SCAN", "program": "dft", "known_error": "In our tests on 21 metals, its reflectance near 633 nm missed the measured one by 4 percentage points in the median, but by 19 to 28 in copper, TiN and AuAl₂, and in an earlier test by 38 in VN."}, "notes": ["The spectrum is that of independent particles, without local fields or spin–orbit coupling. The free electrons' damping isn't calculated, but taken as 0.1 eV. The transitions between bands are smeared by 0.1 eV, and their lifetimes, which would smooth peaks and dips, are left out.", "A reflectance is a flat surface's at normal incidence, and the colour is that of its mirror reflection in daylight. They and ε are means over polarisations. The film is free-standing and has that mean ε, and the sunlight is AM1.5G. The sphere is far smaller than the wavelength, and a value for a range is a mean over photon energy. The dip is the lowest clear local minimum from 390 to 750 nm, and its place is only rough.", "r²SCAN puts the filled d bands of Au too high, so any transitions from them begin too low, in a true metal by some tenths of an eV.", "The lowest plasmon is taken as the first energy at which ε₁ rises through zero with an ε₂ under 2, or under 5 if that zero is sharp. The strongest peak of energy loss can lie far higher. Over 8 eV ε₁ often grazes zero, so the plasmon can be many eV wide, and another zero could have counted. Its energy hasn't been tested against measurement."], "structure": {"cell": {"a": 7.612, "b": 9.443, "c": 16.135}, "sites": [["Ca", "8f", 0.25, 0.25, 0.25], ["Ca", "8g", 0.2332, 0, 0], ["Au", "8i", 0, 0, 0.1683], ["Au", "16m", 0, 0.248, 0.0841], ["Sb", "8i", 0, 0, 0.3368]], "relaxed_in": "r²SCAN", "starting_structure": "a calculated one from the Alexandria database"}, "values": {"unscreened_plasma_energy_of_free_electrons_eV": 3.54, "least_unscreened_plasma_energy_over_polarisations_eV": 1.26, "polarisation_of_plasmon_and_onset": "along c", "lowest_plasmon_eV": 11.48, "interband_onset_eV": null, "reflectance_percent": {"450 nm": 42, "550 nm": 54, "633 nm": 52, "650 nm": 52}, "permittivity_at_633_nm": {"ε1": -0.45, "ε2": 16}, "dip_in_reflectance": {"wavelength_nm": 420, "reflectance_percent": 39}, "interband_ε2": {"0.5 eV": 26, "0.75 eV": 18, "1 eV": 26, "1.25 eV": 30, "1.5 eV": 24, "2 eV": 16, "3 eV": 9.1, "5 eV": 6.3}, "plasmonic_quality_−ε1/ε2_at_633_nm": 0.03, "colour_CIELAB": {"L*": 78, "a*": -6, "b*": 11, "C*": 13}, "sunlight_absorbed_by_an_opaque_piece_percent": 46, "daylight_through_a_10_nm_film_percent": 31, "width_of_hyperbolic_range_eV": 0.07, "absorption_of_a_small_sphere_in_water_um2_per_um3": {"400 to 700 nm": 22, "700 to 1350 nm": 4.4}, "mean_interband_ε2_from_800_to_2500_nm": 24}, "ground_state": {"method": "r²SCAN", "program": "dft", "energy_above_hull_meV_per_atom": 40, "magnetic_order": "none"}, "notes_on_the_results": {"notes": ["The free electrons' plasma energy is 3.54 eV (1.3 along a, 4.1 along b and 4.3 along c). The plasmon is given for light polarised along c, where the crystal conducts best. That polarisation's ε₁ first rises through zero at 0.84 eV, but with an ε₂ of 26 that is too damped to count as a plasmon. The lowest zero that is sharp, or has little loss, is the plasmon at 11.48 eV.", "Up to 8 eV, the mean ε₂ of the transitions between bands has local peaks of 25 at 0.5 eV and 31 at 1.2 eV. For light polarised along c, the ε₂ of the transitions between bands is already over 1 at 0.3 eV, the lowest energy that is looked at, so no onset is given. A clear window, in which it stays under 1 just above the plasmon, is looked for only where the plasmon lies under 5 eV.", "At 633 nm, by axis, ε is 7.4 + 14i along a, −4.5 + 17i along b and −4.3 + 16i along c. Depending on the polarisation, it reflects 43% along a, 57% along b and 56% along c, a contrast of 14 points.", "The absorption of a small sphere of it in water has no strong, clear peak between 0.5 and 5 eV, but rises to 66 μm² per μm³ by 5 eV. The sphere's plasmon needs ε₁ near −3.5 and a small ε₂.", "From 0.36 eV to 0.43 eV the crystal is hyperbolic: ε₁ is negative for one polarisation and positive for another, and in both larger in size than ε₂. The loss matters least at 0.38 eV, where ε is 8.2 + 6.4i along a, −61 + 50i along b and −79 + 59i along c. Its lower end is set by the positive ε₁, and just beyond it ε is 6.3 + 6.7i along a. Its upper end is set by the negative ε₁, and just beyond it ε is −55 + 57i along c."]}, "run_times": {"this_property": ["r²SCAN single point with independent-particle optics (12 atoms, 245 k-points, 194 bands, k·p interpolation between the k-points): 4.0 min on 4 vCPUs (Intel Xeon)."]}}